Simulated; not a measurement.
{"formula": "K3AuH2", "space_group": "P2_1/m", "property": "refractive index and optical absorption", "method": {"name": "r²SCAN+rVV10 by independent particles, moved to HSE06's gap, without excitons, local fields, phonons or spin–orbit coupling", "program": "dft", "known_error": "In our tests on 54 crystals with direct gaps over 1.2 eV, it missed the refractive index measured below the gap by 3% on average, while Abbe numbers were about a quarter too high, and absorption near the edge was often only half the measured."}, "notes": ["If p, d or f levels of Au form a band edge, spin–orbit coupling mixes them, which can shrink the spread between polarisations.", "The onsets share the error of HSE06's gap. In our tests on 150 semiconductors to which it gave 1 to 4 eV, HSE06 missed the measured gap by 0.3 eV on average, and was up to about 1 eV too narrow in ionic ones.", "Coordinates of k are in the reciprocal axes of the conventional cell.", "The remaining notes are on the crystal's structure and ground state.", "The gap in r²SCAN+rVV10 is typically 20 to 30% too narrow, by our tests."], "caution": "Some of these results are doubtful; see the notes after them.", "structure": {"cell": {"a": 7.395, "b": 4.04, "c": 10.859, "beta": 102.85}, "sites": [["K", "2e", 0.1205, 0.25, 0.1541], ["K", "2e", 0.1896, 0.25, 0.4821], ["K", "2e", 0.3492, 0.25, 0.8549], ["Au", "2e", 0.5265, 0.25, 0.3453], ["H", "2e", 0.7593, 0.25, -0.0025], ["H", "2e", 0.9912, 0.25, 0.68]], "relaxed_in": "r²SCAN+rVV10", "starting_structure": "a calculated one from the Alexandria database"}, "values": {"refractive_index_at_long_wavelengths": 1.96, "electronic_permittivity": 3.84, "refractive_index_at_589_nm": 2.14, "refractive_index_at_589_nm_by_polarisation": {"at 26° from a": 2.05, "at 13° from c": 2.12, "along b": 2.25}, "birefringence_at_long_wavelengths": 0.096, "birefringence_at_589_nm": 0.196, "abbe_number": 5.8, "onset_of_direct_absorption_at_1_per_μm_eV": 3.03, "onset_above_band_gap_eV": 0.11, "onset_of_direct_absorption_at_10_per_μm_eV": 3.05, "direct_absorption_at_589_nm_per_μm": 0, "efficiency_of_an_ideal_solar_cell_0.5_μm_thick_by_direct_absorption_percent": 4.1}, "ground_state": {"method": "r²SCAN+rVV10", "program": "dft", "energy_above_hull_meV_per_atom": 87, "magnetic_order": "none"}, "notes_on_the_results": {"notes": ["Every transition is moved up by 0.22 eV, which makes the least direct gap 3.03 eV, as in HSE06. The band gap in HSE06 is 2.92 eV, and without phonons nothing is absorbed between the two.", "The transition across r²SCAN+rVV10's least direct gap, at a point near k = (0.49, 0.47, 0.07), is allowed: its Kane energy 2|p|²/m is 3.71 eV, as a mean over polarisations. Another strong transition lies only 0.11 eV higher, and isn't counted.", "Some polarisation reaches 1 per μm at 3.03 eV, and at 3.25 eV all of them do, a spread of 0.22 eV. The first polarisation lies along b and the last at 38° from a, 90° apart.", "Up to 10 eV, the mean ε₂, smoothed by 0.1 eV, has peaks of 5.3 at 4.4 eV, 3.6 at 5.7 eV and 2.0 at 8.1 eV.", "Sunlight (AM1.5G) offers 2.3 mA/cm² above the band gap of 2.92 eV, of which a film 500 nm thick on a mirror, with no reflection at its front, absorbs 1.7 by direct transitions. With only the radiative loss of a perfect absorber with that gap, a film's efficiency would be 4.1%.", "Spin–orbit coupling, which is left out, narrows the least direct gap by 0.09 eV, and may move the onsets by as much."]}, "run_times": {"this_property": ["HSE06 single point with band energies (12 atoms, 30 k-points, bands at 9 k-points): 10 s on 16 vCPUs (AMD EPYC).", "r²SCAN+rVV10 single point with independent-particle optics (12 atoms, 48 k-points, 24-point k-mesh for the optics, 106 bands, k·p interpolation between the k-points): 19 s on 4 vCPUs (AMD EPYC).", "r²SCAN+rVV10 single point with independent-particle optics (12 atoms, 48 k-points, 1 k-point for the optics, 26 empty bands): 12 s on 4 vCPUs (AMD EPYC).", "Together these used 4.7 vCPU-minutes."]}}